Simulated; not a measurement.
{"formula": "NaLiBa2Br6", "space_group": "P2_1/c", "property": "orbital make-up of the electronic states", "method": {"name": "r²SCAN+rVV10, with Löwdin's projections of the states", "program": "our DFT code", "known_error": "In our tests on 61 crystals, our DFT code and VASP agreed within 0.05 eV on a centre and 1 point on a share nine times in ten, but another choice of orbitals often changes a share by 10 to 60% of itself, and typically moves a centre by 0.1 eV, or by 0.3 for an early metal's d and 0.7 for a metal's p."}, "notes": ["Our DFT code projects the states on free atoms' orbitals, made orthogonal by Löwdin's method, and our own script averages over energy, so counts and shares are approximate.", "A shell's centre is the mean energy of the middle 80% of its filled states, over all its element's atoms, and its marks are the means around their 10% and 90% points. Its count includes its share of the bonds, so a formally empty shell has one too.", "Energies are from the valence-band top, and states are counted down to −17 eV. A shell may have gaps between its marks, so its centre is a mean and needn't be a level. Weight in a distant band can pull a mark far out, and the centre too.", "The shares of the highest filled and the lowest empty state are means over any states that are degenerate with them. Those within 0.3 eV can differ, since a flatter band nearby can outweigh that state.", "The rest of the states lies in shells that aren't named, such as most elements' outer s, or in no orbital, as between the atoms. At the lowest empty state it is so large that the named shells are a poor description. Most metals' empty p shells aren't projected on, so their neighbours' counts and shares take in part of that weight.", "The empty d shell of Ba is projected on for the shares, and not for the counts.", "The d shell of Ba is wide enough to take in part of the neighbours' states, so its weight in the filled states can be too high.", "These states are calculated without spin–orbit coupling, which would split Ba 5p and Br 4p.", "The remaining notes are on the crystal's structure and ground state.", "The gap of a halide in r²SCAN+rVV10 is typically 25 to 35% too narrow, by our tests."], "structure": {"cell": {"a": 7.077, "b": 8.166, "c": 12.566, "beta": 124.34}, "sites": [["Na", "2a", 0, 0, 0], ["Li", "2d", 0.5, 0, 0.5], ["Ba", "4e", 0.2898, 0.1049, 0.7503], ["Br", "4e", 0.1536, 0.0223, 0.2599], ["Br", "4e", 0.2276, 0.6791, 0.0515], ["Br", "4e", 0.3893, 0.1888, 0.0542]], "relaxed_in": "r²SCAN+rVV10", "starting_structure": "a calculated one from the Alexandria database"}, "values": {"filled_shells": {"Ba 5p": {"electrons_per_atom": 6.0, "centre_eV": -11.18, "lower_mark_eV": -11.6, "upper_mark_eV": -11.0}, "Br 4p": {"electrons_per_atom": 5.8, "centre_eV": -1.12, "lower_mark_eV": -2.1, "upper_mark_eV": -0.3}}, "shares_within_0.3_eV_of_the_valence_band_top_percent": {"Br 4p": 97, "Ba 5d": 1, "the rest": 1}, "shares_within_0.3_eV_of_the_conduction_band_bottom_percent": {"Ba 5d": 75, "Br 4p": 3, "the rest": 22}, "shares_of_the_highest_filled_state_percent": {"Br 4p": 98, "Ba 5d": 1, "the rest": 1}, "shares_of_the_lowest_empty_state_percent": {"Ba 5d": 2, "the rest": 98}}, "ground_state": {"method": "r²SCAN+rVV10", "program": "our DFT code", "energy_above_hull_meV_per_atom": 15, "magnetic_order": "none"}, "notes_on_the_results": {"notes": ["The highest energy at which Ba 5p holds most of the states is −10.94 eV, and the next band begins 8.35 eV above that."]}, "run_times": {"this_property": ["Our DFT code, r²SCAN+rVV10 single point with density of states, 2 runs (20 atoms, 36 k-points, 336-point k-mesh for the density of states): 50 to 66 s each on 16 vCPUs (Intel Xeon).", "Of these, the runs added for the analysis of the shells (methods run: r²SCAN+rVV10) used 13 vCPU-minutes.", "Of these, the runs added for the analysis of the band edges (methods run: r²SCAN+rVV10) used 18 vCPU-minutes.", "A calculation may also rest on runs that weren't added for it."]}}